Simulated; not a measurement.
{"formula": "AgCd2GaS4", "space_group": "Pmn2_1", "property": "vacancy", "of": {"defect": "Ag vacancy", "charge": 0}, "method": {"name": "r²SCAN supercell, relaxed in a fixed cell", "program": "dft", "known_error": "In 25 pure metals the vacancy's energy was 0.3 eV from the measured one on average and up to 1.1 eV off, and five vacancies other than O's in compounds with a gap were 0.2 to 1.1 eV too low; no alloy or metallic compound was checked, and of magnetic compounds only two oxides, whose O vacancies were 0.3 and 0.9 eV too high."}, "notes": ["It is in a supercell of 64 atoms that repeats every 12.6 Å.", "In the compound the chemical potential of Ag is at most its element's, and wherever it is lower, the vacancy costs less by as much.", "This functional tends to spread holes that may really be localised, with a distortion and a deep level, and no starting structure was made to localise one.", "Only the neutral defect was calculated, though in a crystal with a gap a charged one may cost less.", "The remaining notes are on the crystal's structure and ground state.", "r²SCAN puts Cu's and Ag's filled d levels too high, so such a compound's gap is typically 0.6 to 1.1 eV too narrow, and can close."], "caution": "Some of these results are doubtful; see the notes after them.", "structure": {"cell": {"a": 8.178, "b": 6.926, "c": 6.631}, "sites": [["Ag", "2a", 0, 0.1596, 0], ["Cd", "4b", 0.2472, 0.3239, 0.496], ["Ga", "2a", 0, 0.8228, 0.4998], ["S", "2a", 0, 0.1338, 0.6146], ["S", "2a", 0, 0.8201, 0.1557], ["S", "4b", 0.2324, 0.6749, 0.6125]], "relaxed_in": "r²SCAN", "starting_structure": "a measured one from the Crystallography Open Database"}, "values": {"formation_energy_with_its_atom_put_in_its_element_eV": 1.4, "the_same_with_no_atom_moved_eV": 1.58, "element_as": "fcc Ag (space group Fm-3m)", "change_of_net_moment_muB": null}, "ground_state": {"method": "r²SCAN", "program": "dft", "energy_above_hull_meV_per_atom": 0, "magnetic_order": "none"}, "notes_on_the_results": {"notes": ["Relaxing moves the nearest atoms: 4 S by 0.11 Å inwards on average.", "It has no moment in this cell, where both spins share an odd number of electrons equally, though a lone vacancy would have at least one unpaired. The crystal's gap in r²SCAN is 1.59 eV, and the vacancy leaves 1.0 holes in the valence band or near it. Electrons or holes crowd the band of so small a cell, and an estimate of that, 0.15 eV, has been taken off the energy. Even so, the vacancy's energy can lie 0.5 eV from a lone one's.", "A learned potential (PET-OMat) gave DFT its first guess, and found no other low minimum by pushing the atoms around this vacancy."]}, "run_times": {"this_property": ["The learned potential PET-OMat, relaxations of a supercell with a vacancy (63 atoms, 1 defect position): 33 s on 16 vCPUs (Intel Xeon).", "r²SCAN relaxation in a fixed cell, 2 runs (4 k-points): 29 s (64 atoms, 5 steps) and 39 s (63 atoms, 4 steps) on 16 vCPUs (AMD EPYC).", "r²SCAN single point, 3 runs (63 atoms): from 34 s (4 k-points, spin-polarised) to 49 s (16 k-points) on 16 vCPUs (AMD EPYC), summing to 2.0 min.", "r²SCAN single point, 3 runs: from 10 s (16 atoms, 16 k-points) to 49 s (63 atoms, 4 k-points) on 4 vCPUs (AMD EPYC), summing to 81 s.", "Together these used 64 vCPU-minutes.", "Its runs, timed or not, include those on the perfect crystal, but not any shared ones behind its element's energy."]}}